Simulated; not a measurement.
{"formula": "InO", "space_group": "I4/mmm", "property": "core-level shift in X-ray photoemission", "of": {"line": "O 1s", "reference": "IrO₂, in space group 136"}, "method": {"name": "r²SCAN without spin–orbit coupling, with a core electron taken out of one atom in a supercell of 36 atoms, and the valence electrons relaxed (ΔSCF). Our own script subtracts the reference crystal's result", "program": "VASP 6.6.1, with our DFT code and pydefect 0.10.1 for a charged supercell's images", "known_error": "In our tests on 16 lines of oxides with a gap, 11 shifts were 0.4 to 1.5 eV above the measured ones, by 1.1 on average, and the others, which were Ti's and those of the narrow-gap Bi₂O₂Se, were up to 0.8 below them."}, "notes": ["The hole leaves the supercell charged. The screening part includes a correction of +0.46 eV for its periodic images, with the electrons' permittivity of 4.5 to 6.8 that our DFT code gives in r²SCAN.", "Counted from the valence band's top, as the known error's measurements of such crystals are too, a shift tells as much of that top as of the atom's charge. Counted from the Fermi level, as most spectra are, the line would lie higher by up to that top's real distance from the conduction band. The top is r²SCAN's, whose error differs between kinds of state, so a small shift between two crystals with unlike tops may be the functional's.", "A positive shift is a higher binding energy than the reference's. The initial-state part is from the level's depth in the ground state, and the screening part is positive where the hole is screened less well than in the reference. Satellites, vibrations and surfaces are left out.", "The level's depth is from the crystal's own cell, and the screening part from two runs of the supercell with the same settings, with the hole and without. There the hole's atom is a species of its own, and the others may have softer PAW files.", "The reference was calculated at its measured structure.", "The remaining notes are on the crystal's structure and ground state.", "The gap of an oxide of Zn, Cd, In or tetravalent Sn in r²SCAN is often half the real one."], "values": {"binding_energy_from_the_valence_band_top_eV": 528.86, "binding_energy_shift_eV": -1.14, "initial_state_part_eV": -2.14, "screening_part_eV": 1.0, "counted_from": "the valence band's top", "reference_counted_from": "the Fermi level"}, "structure": {"cell": {"a": 3.914, "c": 9.507}, "sites": [["In", "4e", 0, 0, 0.1458], ["O", "4d", 0, 0.5, 0.25]], "relaxed_in": "r²SCAN", "starting_structure": "a calculated one from the Alexandria database"}, "ground_state": {"method": "r²SCAN", "program": "our DFT code", "energy_above_hull_meV_per_atom": 0, "magnetic_order": "none"}, "run_times": {"this_property": ["Our DFT code, r²SCAN DFPT permittivity and Born charges with their ground state (4 atoms, 512 k-points, further k-points of its own for the field's response): 33 s on 4 vCPUs (AMD EPYC).", "pydefect, image-charge correction: 3 s on 4 vCPUs (AMD EPYC).", "Its runs, timed or not, include those on its reference."]}}